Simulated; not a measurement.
{"formula": "Co3GaAl2", "space_group": "P4/mmm", "property": "magnetocrystalline anisotropy and orbital moments", "method": {"name": "r²SCAN with spin–orbit coupling, in the projected form, by second variation, summed by tetrahedra", "program": "dft", "known_error": "On 20 ferromagnetic metals in our tests, given their measured structures and orders, it had the measured easy direction for 16 and the anisotropy constant within a factor of two for 10, but another order can reverse its sign. r²SCAN has no unique form for spins that can tilt. On 60 random magnets with small cells, in the DFT code but with smearing, older PAW data and coarser k-meshes, the spin–orbit part in its multicollinear form, which we trust less, differed from the projected form's by a median of 21%, and had the other sign for 6. In the projected form, second variation came within 10% of self-consistent runs for 56 of the 58 of those that had both."}, "notes": ["The anisotropy is for 0 K, and includes the dipolar energy. We haven't tested the orbital moments against measurements.", "The remaining notes are on the crystal's structure and ground state.", "r²SCAN can give a metal moments that are too large, or that the real one lacks, and can choose the wrong order."], "caution": "The crystal's structure or ground state is in some doubt; see the notes after the results.", "structure": {"cell": {"a": 2.858, "c": 8.432}, "sites": [["Co", "1a", 0, 0, 0], ["Co", "2g", 0, 0, 0.3333], ["Ga", "1d", 0.5, 0.5, 0.5], ["Al", "2h", 0.5, 0.5, 0.1656]], "relaxed_in": "r²SCAN", "starting_structure": "a calculated one from the Alexandria database"}, "values": {"anisotropy_constant_MJ_per_m3": 0.14, "anisotropy_energy_meV_per_magnetic_atom": 0.02, "easy_axis": "a", "direction_is_clear_of_the_k_point_error": true, "orbital_moments_μB": {"spins along a": {"Co1": 0.02, "Co2": 0.027}, "spins along b": {"Co1": 0.029, "Co2": 0.034}}}, "ground_state": {"method": "r²SCAN", "program": "dft", "energy_above_hull_meV_per_atom": 0, "magnetic_order": "antiferromagnetic"}, "notes_on_the_results": {"notes": ["In the calculated order, spins are opposed in all of the Co1–Co2 pairs at 2.81 Å and in all of the Co2–Co2 pairs at 2.81 Å. An element's sites are numbered as they come in the structure. The real crystal's pattern can be another.", "Spin–orbit coupling is added to the collinear state by second variation. In r²SCAN the spin moments within atomic spheres are Co1 ±0.65, Co2 ±0.74 μB.", "The easiest direction is a. Spins along b cost 0.0205 meV per magnetic atom more, and along c, the hardest, 0.0209. The barrier between the first two is K = 0.143 MJ/m³, to within about 0.004 from the k-points and how they are summed. The order has less symmetry than the crystal, and this is for the domain whose spins are reversed by the shortest step along b and kept by that along a.", "In meV per magnetic atom, the energy along b less that along a is made of +0.0181 from spin–orbit coupling in second variation with smearing, −0.0010 from removing the smearing and +0.0035 from the dipolar fields between the atoms (without a sample's shape). Half the change in each element's spin–orbit energy is Co +0.0184, Ga −0.0006, Al +0.0001. That splits what two elements cause together equally between them, and would add up to the first part if second order were exact.", "Orbital moments are means over a site's atoms, projected on orthogonalised (Löwdin) atomic orbitals, in second variation, and positive where parallel to the atom's spin.", "The dipolar part is summed over the spin density of the run without spin–orbit coupling. It leaves out each atom's field on itself, taking an atom to be all the points that lie nearest to it. With touching spheres as the atoms, it would be +0.0028 meV per magnetic atom, in place of +0.0035.", "In its projected form, r²SCAN sees the spin density only along the direction that is being tested, so a tilt of the spins away from that direction has no exchange field.", "The finest k-mesh has 3,328 points. The directions' energies are summed on it by tetrahedra, which have no smearing but converge more slowly with the k-mesh. The density, the spin and orbital moments and the elements' shares have a Gaussian smearing of 0.1 eV. The PAW data and the cutoff, of 561 eV, are the defaults of the DFT code.", "The remaining notes are on the crystal's structure and ground state.", "In its magnetic order, a distortion strains the crystal by up to 1.6%, which is averaged out in the structure that is given."]}, "run_times": {"this_property": ["r²SCAN single point (12 atoms, 416 k-points, spin-polarised): 33 s on 8 vCPUs (Intel Xeon).", "NumPy and SciPy, dipolar sum over the spin density: 8 s on 8 vCPUs (Intel Xeon).", "r²SCAN single point with force-theorem magnetic anisotropy, continued from the converged state, 2 runs (12 atoms, 416 k-points, spin-polarised): 2.2 min and 7.0 min (3,328-point k-mesh for the non-self-consistent bands) on 8 vCPUs (Intel Xeon).", "Together these used 80 vCPU-minutes."]}}